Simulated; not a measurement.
{"formula": "K2Mg(H2P2O7)2·2H2O", "space_group": "P-1", "property": "effective masses", "method": {"name": "r²SCAN without spin–orbit coupling or phonons, as the bare bands' conductivity masses, averaged over each edge's carriers at 300 K", "program": "The DFT code and BoltzTraP2 26.3.1", "known_error": "We have no test on bands as narrow as its holes', whose masses depend strongly on the functional, and whose real carriers often hop as small polarons, while in our tests the electrons' masses of 12 semiconductors were 8% off HSE06's."}, "notes": ["A carrier's mass is the harmonic mean over directions.", "The distance to the next band is the least at one k-point, among the states within 0.1 eV of the edge.", "A density-of-states mass gives the effective density of states at 300 K, and can lie under the conductivity mass where a band isn't parabolic.", "Coordinates of k are in the reciprocal axes of the conventional cell.", "The remaining notes are on the crystal's structure and ground state.", "The gap in r²SCAN is typically 20 to 30% too narrow, by our tests."], "structure": {"cell": {"a": 6.829, "b": 7.374, "c": 7.58, "alpha": 80.6, "beta": 72.13, "gamma": 82.76}, "sites": [["K", "2i", 0.3832, 0.7593, 0.2063], ["Mg", "1a", 0, 0, 0], ["H", "2i", 0.118, 0.3119, 0.782], ["H", "2i", 0.1298, 0.1748, 0.6406], ["H", "2i", 0.2552, 0.4499, 0.0288], ["H", "2i", 0.4463, 0.2259, 0.4248], ["P", "2i", 0.1772, 0.2237, 0.2532], ["P", "2i", 0.2514, 0.6845, 0.7413], ["O", "2i", 0.056, 0.2047, 0.7668], ["O", "2i", 0.0642, 0.7269, 0.6483], ["O", "2i", 0.2005, 0.1032, 0.1053], ["O", "2i", 0.2372, 0.8215, 0.8712], ["O", "2i", 0.2477, 0.4852, 0.83], ["O", "2i", 0.2644, 0.1432, 0.4108], ["O", "2i", 0.2707, 0.4125, 0.1609], ["O", "2i", 0.4365, 0.7101, 0.5601]], "relaxed_in": "r²SCAN", "starting_structure": "a measured one from the Crystallography Open Database"}, "values": {"electron_mass_mₑ": 0.53, "electron_masses_by_direction_mₑ": {"at 19° from a": 0.51, "at 22° from c": 0.54, "at 25° from b": 0.56}, "electron_density_of_states_mass_mₑ": 0.53, "effective_density_of_conduction_states_at_300_K_per_cm3": 9.7e+18, "conduction_bottom_at": "Γ", "distance_to_the_next_conduction_band_eV": 2.27, "hole_mass_mₑ": 26, "hole_masses_by_direction_mₑ": {"at 5° from b": 20, "at 12° from c": 27, "at 5° from the normal to the bc plane": 39}, "hole_density_of_states_mass_mₑ": 20, "effective_density_of_valence_states_at_300_K_per_cm3": 2.2e+21, "valence_top_at": "near k = (−0.33, 0.29, 0.39)", "distance_to_the_next_valence_band_eV": 0.0}, "ground_state": {"method": "r²SCAN", "program": "dft", "energy_above_hull_meV_per_atom": 0, "magnetic_order": "none"}, "notes_on_the_results": {"notes": ["The valence band comes within 0.02 eV of its top at Γ too."]}, "run_times": {"this_property": ["r²SCAN single point with band energies, 6 runs (31 atoms, 36 k-points): from 6 s (bands at 1 k-point) to 28 s (bands at 320 k-points) on 16 vCPUs (AMD EPYC), summing to 1.8 min.", "BoltzTraP2, band interpolation and Boltzmann transport (31 atoms, 7 bands, 621 irreducible k-points): 10 s on 4 vCPUs (AMD EPYC).", "Together these used 30 vCPU-minutes."]}}